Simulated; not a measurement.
{"formula": "CoGeAsO6", "space_group": "C2/c", "property": "electric field gradients and quadrupole couplings", "method": {"name": "r²SCAN+U (U = 2.3 eV on Co)", "program": "dft", "known_error": "In our tests on 74 crystals, none a known magnet or with a U, 83 quadrupole couplings lay typically 10% from the measured ones, but small ones can be far off, and in four salts with nearly degenerate d orbitals Fe's Mössbauer splittings were mostly 1.6 to 3 times too large."}, "notes": ["The gradients are for atoms at rest. Vzz is the tensor's principal value of largest size. A coupling is the size of eQVzz/h, for the isotope's tabulated quadrupole moment Q (Stone, IAEA, INDC(NDS)-0833, 2021). A site's number counts its element's sites in the structure's order.", "The gradients are those of the magnetic state, whose order, uneven filling of the orbitals or slight distortion can give a site a gradient or an asymmetry that the structure's symmetry forbids. Where it makes a site's atoms differ, the largest is given. An NQR line leaves out the hyperfine field of that order, which would split it.", "The remaining notes are on the crystal's structure and ground state.", "The crystal's structure is within 0.1 Å of space group P-31c.", "In our tests on oxides, the gap in r²SCAN with a U missed measured ones by 0.5 eV on average, and was about as often too wide as too narrow.", "r²SCAN+U can choose the wrong magnetic order, or give one to a crystal that really has none.", "With a U, an order of the d orbitals can distort a crystal far more than it really does."], "caution": "The crystal's structure or ground state is in some doubt; see the notes after the results.", "structure": {"cell": {"a": 4.775, "b": 8.328, "c": 8.666, "beta": 90.14}, "sites": [["Co", "4a", 0, 0, 0], ["Ge", "4e", 0, 0.3333, 0.25], ["As", "4e", 0, 0.6663, 0.25], ["O", "8f", 0.15, 0.4964, 0.8666], ["O", "8f", 0.1691, 0.1776, 0.8664], ["O", "8f", 0.1823, 0.1736, 0.3661]], "relaxed_in": "r²SCAN+U (U = 2.3 eV on Co)", "starting_structure": "a calculated one from the Alexandria database"}, "values": {"sites": {"Co": {"Vzz_1e21_V_per_m2": 20.2, "asymmetry": 0.05, "isotope": "59Co", "quadrupole_coupling_size_MHz": 205, "highest_NQR_line_MHz": 43.9}, "Ge": {"Vzz_1e21_V_per_m2": 2.51, "asymmetry": 0.08, "isotope": "73Ge", "quadrupole_coupling_size_MHz": 11.9, "highest_NQR_line_MHz": 1.99}, "As": {"Vzz_1e21_V_per_m2": 2.05, "asymmetry": 0.77, "Vzz_axis": "at 72° to its shortest bond (to O)", "isotope": "75As", "quadrupole_coupling_size_MHz": 15.4, "highest_NQR_line_MHz": 8.45}, "O1": {"Vzz_1e21_V_per_m2": -11.9, "asymmetry": 0.44, "isotope": "17O", "quadrupole_coupling_size_MHz": 7.39, "highest_NQR_line_MHz": 2.14}, "O2": {"Vzz_1e21_V_per_m2": -11.8, "asymmetry": 0.41, "isotope": "17O", "quadrupole_coupling_size_MHz": 7.31, "highest_NQR_line_MHz": 2.12}, "O3": {"Vzz_1e21_V_per_m2": -11.7, "asymmetry": 0.47, "isotope": "17O", "quadrupole_coupling_size_MHz": 7.24, "highest_NQR_line_MHz": 2.09}}}, "ground_state": {"method": "r²SCAN+U", "program": "dft", "energy_above_hull_meV_per_atom": 79, "magnetic_order": "antiferromagnetic", "kind_of_order_is_decided_in_this_method": false}, "notes_on_the_results": {"notes": ["By Löwdin's projections, As's p orbital along the axis of Vzz holds 0.66 electrons, and the two across it 0.66 each on average. These counts move charge from anions to cations, so they compare only between sites with like neighbours, and to about 0.03 electron. In our tests an imbalance of under 0.2 electron followed the gradient poorly.", "The remaining notes are on the crystal's structure and ground state.", "The crystal's relaxation began in space group P-31c with 18 atoms in the primitive cell, and didn't keep that symmetry.", "Another structure of this formula, one from our own calculations in space group P4_2nm, lies 65 meV per atom below the crystal.", "The electrons with a U may settle in several states, and this is the lowest that a search found in this cell."]}, "run_times": {"this_property": ["r²SCAN+U single point with electric field gradients (18 atoms, 256 k-points, spin-polarised): 43 s on 16 vCPUs (AMD EPYC).", "r²SCAN+U single point (18 atoms, 256 k-points, spin-polarised): 51 s on 16 vCPUs (AMD EPYC).", "Together these used 25 vCPU-minutes."]}}